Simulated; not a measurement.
{"formula": "ScRhSb2", "space_group": "P-3m1", "property": "optical response and colour of a metal", "method": {"name": "r²SCAN", "program": "dft", "known_error": "In our tests on 21 metals, its reflectance near 633 nm missed the measured one by 4 percentage points in the median, but by 19 to 28 in copper, TiN and AuAl₂, and in an earlier test by 38 in VN."}, "notes": ["The spectrum is that of independent particles, without local fields or spin–orbit coupling. The free electrons' damping isn't calculated, but taken as 0.1 eV. The transitions between bands are smeared by 0.1 eV, and their lifetimes, which would smooth peaks and dips, are left out.", "A reflectance is a flat surface's at normal incidence, and the colour is that of its mirror reflection in daylight. They and ε are means over polarisations. The film is free-standing and has that mean ε, and the sunlight is AM1.5G. The sphere is far smaller than the wavelength, and a value for a range is a mean over photon energy.", "The lowest plasmon is taken as the first energy at which ε₁ rises through zero with an ε₂ under 2, or under 5 if that zero is sharp. The strongest peak of energy loss can lie far higher. Over 8 eV ε₁ often grazes zero, so the plasmon can be many eV wide, and another zero could have counted. Its energy hasn't been tested against measurement."], "structure": {"cell": {"a": 4.196, "c": 5.825}, "sites": [["Sc", "1a", 0, 0, 0], ["Rh", "1b", 0, 0, 0.5], ["Sb", "2d", "1/3", "2/3", 0.2932]], "relaxed_in": "r²SCAN", "starting_structure": "a calculated one from the Open Quantum Materials Database"}, "values": {"unscreened_plasma_energy_of_free_electrons_eV": 3.27, "polarisation_of_plasmon_and_onset": "none, as they are those of the mean ε", "lowest_plasmon_eV": 16.59, "interband_onset_eV": null, "reflectance_percent": {"450 nm": 43, "550 nm": 53, "633 nm": 51, "650 nm": 51}, "permittivity_at_633_nm": {"ε1": 6.6, "ε2": 22}, "interband_ε2": {"0.5 eV": 39, "0.75 eV": 27, "1 eV": 16, "1.25 eV": 13, "1.5 eV": 17, "2 eV": 22, "3 eV": 14, "5 eV": 11}, "colour_CIELAB": {"L*": 77, "a*": -2, "b*": 8, "C*": 9}, "sunlight_absorbed_by_an_opaque_piece_percent": 50, "daylight_through_a_10_nm_film_percent": 24, "width_of_hyperbolic_range_eV": 0.0, "absorption_of_a_small_sphere_in_water_um2_per_um3": {"400 to 700 nm": 14, "700 to 1350 nm": 5.5}, "mean_interband_ε2_from_800_to_2500_nm": 21}, "ground_state": {"method": "r²SCAN", "program": "dft", "energy_above_hull_meV_per_atom": 65, "magnetic_order": "none"}, "notes_on_the_results": {"notes": ["The free electrons' plasma energy is 3.27 eV (3.2 across c and 3.3 along c). The mean ε₁ first rises through zero at 1.00 eV, but with an ε₂ of 17 that is too damped to count as a plasmon. The lowest zero that is sharp, or has little loss, is the plasmon at 16.59 eV.", "Up to 8 eV, the mean ε₂ of the transitions between bands has local peaks of 39 at 0.5 eV and 22 at 1.9 eV. It is already over 1 at 0.3 eV, the lowest energy that is looked at, so no onset is given. A clear window, in which it stays under 1 just above the plasmon, is looked for only where the plasmon lies under 5 eV.", "At 633 nm, depending on the polarisation, it reflects 50% across c and 55% along c, a contrast of 6 points by the unrounded values.", "The absorption of a small sphere of it in water has no strong, clear peak between 0.5 and 5 eV, but rises to 46 μm² per μm³ by 5 eV. The sphere's plasmon needs ε₁ near −3.5 and a small ε₂.", "From 2.15 eV to 2.84 eV, ε₁ is negative for one polarisation and positive for another, and that is the widest of several such stretches. But to count as hyperbolic it has to be larger in size than ε₂ in both, and no such range is 0.05 eV wide. Within that stretch it comes nearest at 2.53 eV, where ε is 2.4 + 13i across c and −2.3 + 13i along c."]}, "run_times": {"this_property": ["r²SCAN single point with independent-particle optics (4 atoms, 864 k-points, 66 bands, k·p interpolation between the k-points): 50 s on 4 vCPUs (AMD EPYC)."]}}